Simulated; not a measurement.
{"formula": "Ba2Nb2O7", "space_group": "C2/m", "property": "electric field gradients and quadrupole couplings", "method": {"name": "r²SCAN", "program": "dft", "known_error": "In our tests on 74 crystals, 83 quadrupole couplings of various elements lay typically 10% from the measured ones, and within 25% four times in five, though small ones can be far off."}, "notes": ["The gradients are for atoms at rest. Vzz is the tensor's principal value of largest size. A coupling is the size of eQVzz/h, for the isotope's tabulated quadrupole moment Q (Stone, IAEA, INDC(NDS)-0833, 2021). A site's number counts its element's sites in the structure's order.", "The remaining notes are on the crystal's structure and ground state.", "In a wide-gap oxide of Ti, V, Nb, Ta, Mo or W, the gap in r²SCAN is typically 0 to 15% below the measured edge of absorption, by our tests."], "caution": "Some of these results are doubtful; see the notes after them.", "values": {"sites": {"Ba": {"Vzz_1e21_V_per_m2": 8.91, "asymmetry": 0.69, "isotope": "137Ba", "quadrupole_coupling_size_MHz": 50.8, "highest_NQR_line_MHz": 27.3}, "Nb": {"Vzz_1e21_V_per_m2": 4.92, "asymmetry": 0.23, "Vzz_axis": "towards a neighbouring O", "isotope": "93Nb", "quadrupole_coupling_size_MHz": 38.0, "highest_NQR_line_MHz": 6.31}, "O1": {"Vzz_1e21_V_per_m2": 2.97, "asymmetry": 0.16, "isotope": "17O", "quadrupole_coupling_size_MHz": 1.84, "highest_NQR_line_MHz": 0.549}, "O2": {"Vzz_1e21_V_per_m2": -0.8, "asymmetry": 0.85, "isotope": "17O", "quadrupole_coupling_size_MHz": 0.496, "highest_NQR_line_MHz": 0.134}, "O3": {"Vzz_1e21_V_per_m2": 0.91, "asymmetry": 0.63, "isotope": "17O", "quadrupole_coupling_size_MHz": 0.563, "highest_NQR_line_MHz": 0.158}}}, "structure": {"cell": {"a": 8, "b": 10.5, "c": 5.454, "beta": 101.44}, "sites": [["Ba", "4g", 0, 0.3024, 0], ["Nb", "4i", 0.2239, 0, 0.4161], ["O", "2c", 0, 0, 0.5], ["O", "4i", 0.3845, 0, 0.7057], ["O", "8j", 0.2411, 0.1432, 0.2315]], "relaxed_in": "r²SCAN", "starting_structure": "a calculated one from the Alexandria database"}, "ground_state": {"method": "r²SCAN", "program": "dft", "energy_above_hull_meV_per_atom": 105, "magnetic_order": "none"}, "notes_on_the_results": {"notes": ["By Löwdin's projections, Nb's d orbitals hold 3.17 electrons, and dxy + dx²−y² − (dxz + dyz)/2 − dz² is +0.14, with z along the axis of Vzz. These counts move charge from anions to cations, so they compare only between sites with like neighbours, and to about 0.03 electron. A positive imbalance makes Vzz more positive, but uneven p orbitals, which aren't counted, often outweigh it.", "Where the asymmetry is near 1, Vzz's sign and axis say little.", "The remaining notes are on the crystal's structure and ground state.", "Another structure of this formula, one built by analogy with a form of Sr₂Nb₂O₇, in space group Cmc2_1, lies 95 meV per atom below the crystal."]}, "run_times": {"this_property": ["r²SCAN single point with electric field gradients (11 atoms, 200 k-points): 16 s on 4 vCPUs (AMD EPYC).", "r²SCAN single point (11 atoms, 200 k-points): 21 s on 4 vCPUs (AMD EPYC).", "Together these used 2.5 vCPU-minutes."]}}